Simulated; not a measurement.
{"formula": "BaIn4", "space_group": "I4/mmm", "property": "electric field gradients and quadrupole couplings", "method": {"name": "r²SCAN", "program": "dft", "known_error": "In our tests on 74 crystals, 83 quadrupole couplings of various elements lay typically 10% from the measured ones, and within 25% four times in five, though small ones can be far off."}, "notes": ["The gradients are for atoms at rest. Vzz is the tensor's principal value of largest size. A coupling is the size of eQVzz/h, for the isotope's tabulated quadrupole moment Q (Stone, IAEA, INDC(NDS)-0833, 2021). A site's number counts its element's sites in the structure's order.", "Spin–orbit coupling is left out, which can move the gradients at and beside In. In our tests it moved some heavy elements' by next to nothing, and Bi's in Bi₂Se₃ by over half."], "caution": "Some of these results are doubtful; see the notes after them.", "values": {"sites": {"Ba": {"Vzz_1e21_V_per_m2": 2.77, "asymmetry": 0.0, "isotope": "137Ba", "quadrupole_coupling_size_MHz": 15.8, "highest_NQR_line_MHz": 7.91}, "In1": {"Vzz_1e21_V_per_m2": -9.97, "asymmetry": 0.0, "Vzz_axis": "along c", "isotope": "115In", "quadrupole_coupling_size_MHz": 186, "highest_NQR_line_MHz": 31.0}, "In2": {"Vzz_1e21_V_per_m2": -2.48, "asymmetry": 0.0, "Vzz_axis": "along c (towards a neighbouring In)", "isotope": "115In", "quadrupole_coupling_size_MHz": 46.3, "highest_NQR_line_MHz": 7.72}}}, "structure": {"cell": {"a": 5.005, "c": 12.104}, "sites": [["Ba", "2a", 0, 0, 0], ["In", "4d", 0, 0.5, 0.25], ["In", "4e", 0, 0, 0.3828]], "relaxed_in": "r²SCAN", "starting_structure": "a calculated one from the Materials Project"}, "ground_state": {"method": "r²SCAN", "program": "dft", "energy_above_hull_meV_per_atom": 0, "magnetic_order": "none"}, "notes_on_the_results": {"notes": ["By Löwdin's projections, In1's p orbital along the axis of Vzz holds 0.75 electrons, and the two across it 0.59 each on average; In2's p orbital along the axis of Vzz holds 0.73 electrons, and the two across it 0.73 each on average. These counts move charge from anions to cations, so they compare only between sites with like neighbours, and to about 0.03 electron. So small an imbalance says little about the gradient.", "At Ba, a coarser mesh of k-points may change the gradient by up to a quarter, or by 0.04 × 10²¹ V/m² where it is small.", "The remaining notes are on the crystal's structure and ground state.", "Learned potentials relaxed some other structures of this formula and put them higher, and DFT didn't calculate them, so one may still be lower."]}, "run_times": {"this_property": ["r²SCAN single point with electric field gradients (5 atoms, 3,087 k-points): 4 s on 16 vCPUs (AMD EPYC).", "r²SCAN single point with electric field gradients (5 atoms, 1,600 k-points): 11 s on 4 vCPUs (AMD EPYC).", "r²SCAN single point (5 atoms, 576 k-points): 6 s on 4 vCPUs (AMD EPYC).", "Together these used 2.2 vCPU-minutes."]}}